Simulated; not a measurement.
{"formula": "K2Ti2Sn2O7", "space_group": "P-3m1", "property": "spin–orbit splittings at the band edges", "method": {"name": "r²SCAN with spin–orbit coupling", "program": "dft", "known_error": "In our tests on 11 semiconductors with no atom heavier than tellurium, r²SCAN's split-off energies were typically 5% under the measured ones (in Carrier and Wei, arXiv:cond-mat/0403409), while its gaps are usually too narrow, and its spin splittings have had only one test against measurement (Sakano et al., arXiv:1205.3005)."}, "notes": ["The bands, and so the gap, were made self-consistent with spin–orbit coupling, with no atom moved.", "The crystal has an inversion, which with time reversal keeps every level twofold, so no band's spins are split.", "The remaining notes are on the crystal's structure and ground state.", "The gap in r²SCAN is typically 20 to 30% too narrow, by our tests."], "structure": {"cell": {"a": 5.888, "c": 7.884}, "sites": [["K", "2d", "1/3", "2/3", 0.4079], ["Ti", "2c", 0, 0, 0.231], ["Sn", "2d", "1/3", "2/3", 0.857], ["O", "1a", 0, 0, 0], ["O", "6i", 0.1694, 0.8306, 0.6999]], "relaxed_in": "r²SCAN", "starting_structure": "a guess, made by putting other elements into another crystal's structure, and relaxing or resizing it with learned potentials"}, "values": {"r²SCAN_gap_without_the_coupling_eV": 2.75, "r²SCAN_gap_with_the_coupling_eV": 2.72, "valence_top_at": "Γ", "conduction_bottom_at": "Γ", "valence_spin_splitting_meV": 0, "valence_spin_splitting_coefficient_α_eV_Å": 0, "conduction_spin_splitting_meV": 0, "conduction_spin_splitting_coefficient_α_eV_Å": 0}, "ground_state": {"method": "r²SCAN", "program": "dft", "energy_above_hull_meV_per_atom": 0, "magnetic_order": "none"}, "notes_on_the_results": {"notes": ["Without the coupling, neither edge is a threefold level that lies clear of the other bands, so no split-off energy is given."]}, "run_times": {"this_property": ["r²SCAN+SOC single point with band energies (13 atoms, 48 k-points, with a search for the band edges over many further k-points): 5 s on 16 vCPUs (AMD EPYC)."]}}